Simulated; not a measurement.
{"formula": "HgCd4Se5", "space_group": "P3m1", "property": "point defect", "of": {"defect": "Cd vacancy", "site": ["Cd", "1b", "1/3", "2/3", 0.0998]}, "method": {"name": "r²SCAN+rVV10 supercell at one k-point, searched from several starting structures in PBEsol, corrected for its size, and set against HSE06's band edges", "program": "VASP 6.6.1, with our DFT code for the band edges and the permittivity, and pydefect 0.10.1 for the correction"}, "caution": "Some of these results are doubtful; see the notes after them.", "structure": {"cell": {"a": 4.322, "c": 35.27}, "sites": [["Hg", "1a", 0, 0, 0], ["Hg", "1a", 0, 0, 0.2008], ["Cd", "1a", 0, 0, 0.4006], ["Cd", "1a", 0, 0, 0.6], ["Cd", "1a", 0, 0, 0.7995], ["Cd", "1b", "1/3", "2/3", 0.0998], ["Cd", "1b", "1/3", "2/3", 0.3008], ["Cd", "1b", "1/3", "2/3", 0.5003], ["Cd", "1b", "1/3", "2/3", 0.6997], ["Cd", "1b", "1/3", "2/3", 0.8991], ["Se", "1a", 0, 0, 0.0755], ["Se", "1a", 0, 0, 0.2763], ["Se", "1a", 0, 0, 0.4756], ["Se", "1a", 0, 0, 0.6751], ["Se", "1a", 0, 0, 0.8745], ["Se", "1b", "1/3", "2/3", 0.175], ["Se", "1b", "1/3", "2/3", 0.3759], ["Se", "1b", "1/3", "2/3", 0.5753], ["Se", "1b", "1/3", "2/3", 0.7748], ["Se", "1b", "1/3", "2/3", 0.9742]], "relaxed_in": "r²SCAN+rVV10", "starting_structure": "a calculated one from the Materials Project"}, "values": {"host_band_gap_eV": 0.94, "stable_charges": [2, 0, -2], "transition_levels": [{"charges": "+2/0", "above_valence_band_eV": 0.42, "below_conduction_band_eV": 0.52}, {"charges": "0/-2", "above_valence_band_eV": 0.68, "below_conduction_band_eV": 0.26}], "formation_energy_with_fermi_level_at_valence_band_top_eV": {"+2": -0.03, "+1": 0.74, "0": 0.81, "-1": 1.85, "-2": 2.17}, "formation_energy_with_fermi_level_in_mid_gap_eV": 0.81, "growth_for_these_energies": {"favours_the_defect": "most", "chemical_potentials_from_elements_at_0_K_eV": {"Cd": -1.45}, "in_equilibrium_with": ["the phases into which the crystal would decompose, in its place", "elemental Se", "solid CdSe from the Materials Project"]}, "opposite_growth": {"chemical_potentials_from_elements_at_0_K_eV": {"Cd": -0.95}, "in_equilibrium_with": ["the phases into which the crystal would decompose, in its place", "elemental Hg", "solid CdSe from the Materials Project", "solid HgSe from the Materials Project"], "adds_to_formation_energy_eV": 0.51}, "capture_of_a_carrier": {"charge_before": -1, "captures": "electron", "zero_phonon_line_eV": 0.62, "relaxation_energy_eV": 0.28, "mean_phonon_energy_meV": 14, "huang_rhys_factor": null, "classical_barrier_to_nonradiative_capture_eV": 0.1, "emission_peak_if_radiative_eV": 0.33, "emission_width_at_300_K_eV": 0.29}}, "ground_state": {"method": "r²SCAN+rVV10", "program": "our DFT code", "energy_above_hull_meV_per_atom": 7, "magnetic_order": "none"}, "notes_on_the_results": {"notes": ["Charges from +2 to −2 were calculated, in a supercell of 80 atoms whose images lie 8.6 Å apart. There, at one mean-value k-point, away from Γ, VASP relaxed 32 defect structures with PBEsol, and then, with r²SCAN+rVV10, the best at each charge that the defect held. A relaxation stops, often at its first step in the second functional, once it is predicted to gain under 4 meV more in the first or 8 meV in the second, and that gain is counted. One that runs out of steps may have up to 50 meV left. The size correction (after Kumagai and Oba) uses a static permittivity taken as 11.3 to 11.4 by axis. In our DFT code's perturbation theory with r²SCAN a polar vibration is too near zero in frequency to fix the permittivity, and that vibration is taken as real and very soft. That functional gives this crystal a direct gap of only 0.50 eV, so the permittivity is a rough one, from a coarse k-mesh that avoids the points of high symmetry. Of three sites it is on the one that is lowest at a charge of −2, by 0.39 and 0.40 eV in PBEsol. Its other charges were started only there, and on another site its levels may differ. Of the eight sites that Cd has, only three were calculated.", "Aligned by the mean electrostatic potential, HSE06's valence-band top lies 0.26 eV below r²SCAN+rVV10's, and its conduction-band bottom 0.24 eV above r²SCAN+rVV10's, whose gap is 0.45 eV with the supercell's settings. These values leave out spin–orbit coupling, which narrows the ground state's gap by 0.10 eV. Unless it is said below, a deep level stays put while those edges move, so its depth changes by that edge's shift.", "The level (+2/0) takes more than one electron at once (negative U), and there the charge +1 lies 0.34 eV higher. The level (0/−2) takes more than one electron at once (negative U), and there the charge −1 lies 0.36 eV higher.", "At a charge of −2, one Hg atom nearby moves 1.2 Å towards the site, and then has 2 Se at 2.54 Å. At a charge of 0, one Cd atom nearby moves 2.1 Å, to lie between two empty sites, and then has 4 Se at 2.73 to 2.77 Å, and two Se have formed a bond of 2.40 Å. At a charge of +2, one Se atom nearby moves 3.4 Å, into the empty site, and then has 2 Se at 2.40 to 2.77 Å and 1 Cd at 2.91 Å.", "These energies put the crystal 7 meV per atom above its competing phases of other formulas, which is within the functional's error, so it is taken as level with them, which narrows the chemical potentials' range or fixes them.", "At a charge of −1 the defect can capture an electron from the conduction-band bottom, which frees 0.62 eV. The atoms then move, by 16.8 amu^½ Å in mass-weighted distance, and give 0.28 eV to phonons, so the emission peaks at 0.33 eV. By the forces that set off that motion, the phonons' mean energy is 14 meV, and so the Huang–Rhys factor is 20. That makes the band 0.15 eV wide at half its height in the cold, and 0.29 eV at 300 K. The two states' parabolas cross 0.10 eV up, which is the classical barrier to capture without light. Any error in HSE06's gap passes into these energies. This capture is at the level (−1/−2), 0.32 eV above the valence-band top and 0.62 eV below the conduction-band bottom. That isn't among the levels above, since the state at a charge of −1 misses being stable by 0.36 eV where it comes nearest. In that state, with one unpaired electron and 71% of the atoms' spin on eight Se, its 4 nearest Se (at first 2.64 Å away) move by 0.1 to 0.4 Å inwards. Stiff modes rule the phonons' mean energy, and far softer ones the atoms' motion, so that Huang–Rhys factor can't be trusted. In our tests in GaN, this method's emission peaks were 0.15 to 0.9 eV too low.", "At a charge of 0 or above, the vacancy's holes can bond the anions around it in many ways. So further starting structures brought those anions together, or moved one towards the empty site. The most promising new structures, if any, were also relaxed in r²SCAN+rVV10, and count where it finds them clearly lower. A still lower one isn't ruled out. That near the conduction-band bottom, and at so high a charge, (0/−2) may not lie in the gap at all, given the error of the correction for the cell's size. Not every starting structure settled in the search for a distortion that traps a hole at a charge of −2, so a lower state at a charge of −1 may have been missed.", "These further numbers aren't settled. At a charge of −1 the search for a trapped hole found one that is bound by 0.44 eV, but its level reached the gap's other edge, where this method can't follow it. The distortion that traps the hole costs 0.39 eV, so that its light would peak at 0.12 eV.", "With the Fermi level less than 0.01 eV above the valence-band top its energy is below zero, so it would form until it had pushed the Fermi level back.", "At a charge of +2 it has in effect become Se on Cd's site beside a vacancy of Se. No barrier to that change was calculated, so a plain vacancy may persist, with other levels. Only the nearest neighbours are listed, so longer bonds may be left out.", "The remaining notes are on the crystal's structure and ground state.", "The ground state's band edges weren't searched for again with spin–orbit coupling, so its gap with that may be too wide.", "In r²SCAN+rVV10, a gap as narrow as this crystal's is often half the real one, or less."], "on_the_method": {"known_error": "This sort of defect wasn't checked systematically, but donors' levels deeper than 0.1 eV were 0.4 eV from measured ones on average, and anion vacancies' 0.6 eV; formation energies were 0.5 eV off for Schottky and Frenkel pairs, nearly all in halides, and a like calculation of neutral oxygen vacancies was 0.8 eV off."}}, "run_times": {"this_property": ["Our DFT code, r²SCAN single point (20 atoms, 27 k-points): 30 s on 4 vCPUs (AMD EPYC).", "Our DFT code, r²SCAN single point (20 atoms, 144 k-points): 47 s on 16 vCPUs (Intel Xeon).", "Our DFT code, r²SCAN single point with band energies (20 atoms, 49 k-points, bands at 46 k-points): 37 s on 16 vCPUs (AMD EPYC).", "Our DFT code, r²SCAN single point with band energies (20 atoms, 49 k-points, bands at 3 k-points): 42 s on 4 vCPUs (AMD EPYC).", "Our DFT code, HSE06 single point (20 atoms, 49 k-points): 3.4 min on 32 vCPUs (Intel Xeon).", "Our DFT code, r²SCAN single point with band energies (20 atoms, 49 k-points, bands at 4 k-points): 27 s on 4 vCPUs (AMD EPYC).", "Our DFT code, r²SCAN DFPT permittivity and Born charges with their ground state (20 atoms, 25 k-points): 98 s on one H100 GPU.", "Our DFT code, r²SCAN DFPT Γ-point phonons with their ground state (20 atoms, 25 k-points): 97 min on 16 vCPUs (AMD EPYC).", "pydefect, finite-size charge corrections, 37 runs: 2 to 5 s each on 4 vCPUs, summing to 79 s.", "Its runs, timed or not, include those on the perfect crystal, and any on an element, but not those behind its hull of competing phases."]}}